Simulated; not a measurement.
{"formula": "FeGe", "space_group": "P2_13", "property": "sound speeds, the Debye temperature, and rough estimates of the thermal conductivity", "method": {"name": "Christoffel's equation for sound, starting from the crystal as relaxed in revPBE", "program": "dft", "run_in": "revPBE", "by_quantity": ["Debye temperature, longitudinal speed of sound, transverse speed of sound: revPBE, from the elastic constants"], "in_general": "The elastic constants, from strained cells in the ground state's own method, give the speeds and the Debye temperature. Cahill's model gives the conductivity of a glass, and Slack's formula a rough one for the crystal, with no scattering calculated and the anharmonicity guessed from Poisson's ratio. In our test on 51 measured crystals, with r²SCAN's elastic constants, Slack's was typically off by a factor of 2.6, either way. The ground state's own program gives the stresses. Our own scripts fit the elastic constants to them, and apply the published formulas."}, "structure": {"cell": {"a": 4.692}, "sites": [["Fe", "4a", 0.1157, 0.1157, 0.1157], ["Ge", "4a", 0.4083, 0.4083, 0.4083]], "relaxed_in": "revPBE", "starting_structure": "a measured one from the Crystallography Open Database"}, "values": {"longitudinal_sound_speed_of_a_polycrystal_in_km/s": 5.52, "shear_sound_speed_of_a_polycrystal_in_km/s": 3.07, "Debye_mean_of_the_sound_speeds_in_km/s": 3.41, "highest_sound_speed_in_any_direction_in_km/s": 5.7, "lowest_sound_speed_in_any_direction_in_km/s": 2.74, "acoustic_impedance_of_a_polycrystal_in_MRayl": 45.6, "Debye_temperature_from_the_elastic_constants_in_K": 433, "least_lattice_thermal_conductivity_at_300_K_by_Cahill's_model_in_W/(m_K)": 1.03, "lattice_thermal_conductivity_at_300_K_by_Slack's_formula_in_W/(m_K)": null}, "notes_on_the_results": {"notes": ["Sound, from the elastic constants by the DFT code's revPBE: in a polycrystal 5.52 km/s lengthwise and 3.07 in shear, from a bulk modulus of 148 GPa, a shear modulus of 78.0 GPa and a density of 8.26 g/cm³. Its acoustic impedance is 45.6 MRayl.", "The three waves' speeds in km/s are 5.28, 3.32 and 3.32 along a. Over all directions they range from 2.74 to 5.70.", "Debye temperature: 433 K, from a mean speed of 3.41 km/s, which is over the single crystal's directions and weights the slowest waves most.", "Cahill's model gives 1.03 W/(m K) at 300 K for the conductivity that its lattice would have as a glass, which is roughly the least that it could have.", "In revPBE it is a metal, whose electrons carry and scatter heat, so Slack's estimate is left out."]}, "run_times": {"this_calculation": ["revPBE relaxation in a fixed cell for the elastic constants, 3 runs (8 atoms, 15×15×15 k-mesh, spin-polarised): from 78 s (2 steps) to 21 min (4 steps) on 16 vCPUs (Intel Xeon), summing to 33 min."]}}